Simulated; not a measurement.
{"material": "amorphous SiO₂/largely crystalline HfO₂ with an oxide layer of 75% U and 25% Al", "family": "dipole layers between amorphous silica and largely crystalline hafnia", "design": {"dopant": "U", "codopant": "Al", "share": 25}, "added_cations_1e14_per_cm2": {"Al": 1.81, "U": 5.44}, "method": "Learned potentials made this structure. NEP89 quenched the two films, and PET-MAD relaxed them, and then, with every mass set to 25 u, melted the middle of the stack at 5000 K, held it at 3200 K for 4.5 ps, cooled it to 1400 K in 9 ps and then to 100 K, and relaxed it. r²SCAN at 500 eV (PAW, Γ point, dipole correction) then relaxed it for up to 12 steps, towards 0.12 eV/Å. Atoms tagged 0 stayed where the potentials put them, and those tagged 2 moved as one body. The undoped stacks' and crystalline oxides' values were calculated beforehand in the DFT code, with the same PAW files. A threshold shift is the vacuum step of a blank, which is the same stack with a layer of HfO₂, less this stack's.", "check_against_measurements": "This method missed its check: for six elements, differences between mean shifts were 0.32 V off, where 0.25 was allowed and predicting no change gives 0.44. That supports a large change's direction, and not its size. The other quantities are unchecked. Measured with Al alone, in other stacks: +40 mV for each 10¹⁴/cm² (Suarez-Segovia et al., IEEE Electron Device Letters), and +0.12 V for 0.56 nm of its oxide (Zheng et al., IEEE Transactions on Electron Devices, 2022). No measured shift was compared for U.", "limits": "There is no silicon channel, gate metal or fixed charge, and the layer was put at the interface by hand. The potentials have no explicit long-range electrostatics. PET-MAD's energies favour large dipoles more than r²SCAN's do, so it probably exaggerates differences between layers. The slab's free faces can set its gap. The melt's height is fixed by an assumed volume for each oxide, which the added thickness mostly repeats.", "note": "This is one small glass. Its step scatters from glass to glass by 0.6 to 1.2 V, depending on the layer, so only the mean of many is a prediction. A state's shares are as the DFT code divides it among the atoms, and another division would give other shares.", "zero_of_the_shifts": "The blank only adds HfO₂ to HfO₂, which should shift nothing, yet its vacuum step lies 0.26 ± 0.05 V from that of the stack with no layer, for an unknown cause. So the zero of these shifts is unsure by about that much, and those from the blank were mostly more negative than the measured ones. This layer's mean shift is negative from the blank and positive from the stack with no layer, so the calculation doesn't show which way it moves a threshold.", "threshold_shift_of_all_cells_V": {"mean": -0.113, "standard_error": 0.063, "cells": 118, "mean_from_the_stack_with_no_layer": 0.161}, "r2SCAN": {"vacuum_step_hafnia_less_silica_eV": -1.141, "slab_gap_eV": 1.446, "highest_filled_state_shares": {"O": 0.95, "Si": 0.0, "Hf": 0.05, "Al": 0.0, "U": 0.0}, "lowest_empty_state_shares": {"O": 0.09, "Si": 0.0, "Hf": 0.0, "Al": 0.0, "U": 0.91}, "threshold_shift_V": -0.149, "largest_force_left_eV_per_angstrom": 0.713, "dopants": {"Al": {"effective_coordination_number": 4.76, "oxygen_bond_angstrom": 1.836, "share_of_its_oxygens_on_Si": 0.1, "share_of_its_oxygens_on_Hf": 0.8}, "U": {"effective_coordination_number": 4.47, "oxygen_bond_angstrom": 2.017, "share_of_its_oxygens_on_Si": 0.17, "share_of_its_oxygens_on_Hf": 0.67}}, "Si_O_Si_bridges": 44, "oxygens_on_one_Si": 8, "O_O_bonds": 0}, "structure_from_the_learned_potentials": {"cell_angstrom": [10.5, 10.5, 30.0], "elements": "O O O Si O Si Si Si Si O O O Si O O Si O O Si O Si O O Si O Si O Si O Si O O O O O Si O O Si O Si O O O O O O Si O O O O O O O Si O Si Si Si Si O Si O O O O O Si O O O O Hf O Hf Hf O O O O O O O O O Hf Hf O O O Hf O Hf O O O O Hf O Hf O O O Hf O Hf Hf O O O O Hf Hf Hf O Hf Hf O Hf O O O Hf Hf Hf O O O Hf O Hf O O O O O O O O Hf O O O O O O O Al U O O O O O O O U U O O O U U O Al O O O O O O U", "tags": "10100111100101111100001100001000111111010101001000010001111010110101010022122122122221112121112222212211211121221221111211112212122111212111122211111111111111111111111111111", "positions_angstrom": [[2.992, 5.213, 10.062], [8.64, 5.703, 7.553], [2.058, 9.752, 9.205], [5.654, 4.928, 6.743], [6.681, 10.021, 8.853], [5.966, 0.95, 9.158], [2.155, 3.784, 13.083], [2.76, 6.162, 11.353], [1.63, 4.822, 9.241], [6.353, 4.644, 8.19], [8.553, 8.902, 7.435], [9.657, 2.521, 11.1], [1.719, 0.686, 8.534], [6.651, 0.847, 16.503], [9.422, 4.932, 12.35], [9.082, 10.289, 11.483], [4.699, 0.439, 10.065], [0.094, 0.298, 11.812], [2.967, 1.622, 5.965], [2.766, 3.223, 5.654], [8.082, 9.222, 8.932], [2.188, 3.916, 8.023], [7.771, 7.844, 9.745], [0.586, 1.743, 11.225], [8.873, 7.211, 5.406], [7.969, 4.474, 8.4], [9.904, 9.843, 5.394], [2.728, 4.519, 6.608], [9.17, 2.051, 15.331], [0.227, 0.651, 5.935], [0.451, 7.987, 6.775], [4.494, 1.259, 5.472], [5.492, 1.584, 12.629], [9.057, 10.159, 9.833], [8.426, 4.553, 9.915], [2.736, 8.309, 9.404], [1.342, 1.624, 9.787], [6.18, 9.014, 11.51], [8.563, 2.838, 6.012], [3.658, 1.283, 14.555], [8.208, 5.837, 5.982], [6.705, 1.973, 10.177], [2.876, 1.287, 7.559], [3.748, 3.551, 13.198], [8.455, 3.114, 7.626], [5.592, 3.574, 5.878], [1.932, 5.29, 12.445], [9.53, 8.482, 6.221], [0.432, 0.506, 7.55], [6.58, 5.996, 5.935], [1.726, 0.815, 5.273], [2.032, 7.497, 10.679], [4.114, 5.325, 6.869], [0.811, 6.047, 8.562], [7.326, 1.817, 5.597], [7.45, 8.002, 11.34], [2.099, 7.923, 17.075], [4.64, 2.32, 13.832], [4.774, 9.532, 10.892], [1.43, 6.865, 7.31], [6.87, 1.972, 11.832], [1.761, 5.754, 6.158], [9.581, 4.136, 10.968], [0.549, 4.322, 10.283], [8.563, 4.352, 5.326], [4.009, 6.788, 12.202], [5.712, 1.647, 7.71], [4.285, 8.415, 9.822], [5.797, 2.002, 6.139], [10.464, 6.752, 15.579], [2.737, 7.598, 7.94], [9.898, 2.016, 5.631], [8.393, 3.0, 22.914], [9.867, 9.998, 24.298], [9.656, 6.247, 18.893], [9.869, 2.999, 24.298], [2.03, 8.248, 23.195], [7.134, 8.276, 20.97], [0.663, 4.747, 24.666], [3.143, 6.498, 22.911], [9.383, 10.368, 19.916], [5.864, 6.5, 22.717], [8.722, 1.25, 24.727], [3.471, 4.749, 24.725], [8.391, 6.502, 22.915], [2.3, 3.185, 19.228], [2.964, 8.131, 19.014], [5.771, 6.447, 20.542], [0.662, 8.249, 24.669], [1.842, 6.47, 19.045], [5.863, 9.999, 22.718], [5.748, 9.998, 20.644], [5.089, 8.401, 15.172], [0.535, 6.402, 20.584], [0.616, 2.998, 22.71], [5.911, 1.248, 24.674], [3.145, 2.999, 22.91], [8.722, 8.251, 24.727], [4.617, 2.998, 24.301], [7.296, 8.621, 16.84], [7.28, 1.25, 23.202], [3.47, 1.25, 24.724], [9.341, 0.919, 17.584], [7.175, 6.526, 19.034], [7.282, 4.75, 23.201], [1.958, 9.935, 19.009], [8.399, 4.684, 19.505], [0.658, 9.882, 20.608], [0.614, 9.998, 22.712], [9.662, 8.728, 17.739], [0.614, 6.499, 22.712], [8.723, 4.751, 24.726], [6.082, 3.047, 16.836], [7.278, 8.25, 23.204], [2.032, 4.747, 23.195], [3.227, 5.259, 17.136], [0.485, 2.693, 15.874], [2.973, 1.328, 18.653], [9.546, 2.719, 19.72], [4.614, 9.998, 24.302], [5.894, 4.974, 16.993], [7.132, 4.903, 21.016], [1.838, 4.837, 21.163], [4.792, 6.362, 16.15], [2.031, 1.249, 23.195], [9.867, 6.499, 24.298], [1.89, 8.208, 20.996], [5.911, 4.748, 24.671], [1.518, 1.253, 20.958], [4.614, 6.497, 24.301], [5.866, 2.998, 22.717], [8.139, 1.349, 19.322], [7.165, 6.578, 12.038], [7.087, 1.098, 21.021], [3.469, 8.249, 24.723], [6.864, 10.028, 18.913], [0.662, 1.25, 24.666], [4.611, 8.231, 20.293], [9.857, 4.78, 20.906], [7.448, 3.114, 18.406], [0.783, 3.192, 20.644], [3.142, 9.999, 22.911], [8.391, 10.0, 22.914], [5.91, 8.249, 24.676], [8.761, 9.564, 14.492], [2.559, 9.372, 14.779], [7.22, 3.456, 12.337], [3.13, 6.605, 14.891], [2.524, 0.508, 15.633], [8.456, 8.244, 19.092], [2.067, 1.817, 16.88], [7.944, 0.768, 12.105], [4.476, 2.773, 17.996], [5.972, 5.964, 14.478], [8.739, 8.77, 11.982], [9.881, 8.108, 20.668], [3.763, 9.574, 12.175], [5.656, 9.6, 16.875], [3.495, 8.157, 13.666], [5.654, 3.003, 14.899], [1.39, 3.735, 14.504], [8.302, 4.514, 15.059], [7.613, 5.228, 13.541], [1.209, 6.199, 16.797], [0.71, 0.589, 15.376], [3.618, 4.284, 18.591], [4.446, 5.327, 19.718], [4.682, 7.819, 17.687], [1.563, 2.546, 12.213], [4.357, 0.573, 19.854], [0.424, 4.322, 17.094], [3.832, 0.006, 17.04], [9.138, 0.06, 15.916]]}, "structure_after_r2SCAN": {"cell_angstrom": [10.5, 10.5, 30.0], "elements": "O O O Si O Si Si Si Si O O O Si O O Si O O Si O Si O O Si O Si O Si O Si O O O O O Si O O Si O Si O O O O O O Si O O O O O O O Si O Si Si Si Si O Si O O O O O Si O O O O Hf O Hf Hf O O O O O O O O O Hf Hf O O O Hf O Hf O O O O Hf O Hf O O O Hf O Hf Hf O O O O Hf Hf Hf O Hf Hf O Hf O O O Hf Hf Hf O O O Hf O Hf O O O O O O O O Hf O O O O O O O Al U O O O O O O O U U O O O U U O Al O O O O O O U", "tags": "10100111100101111100001100001000111111010101001000010001111010110101010022122122122221112121112222212211211121221221111211112212122111212111122211111111111111111111111111111", "positions_angstrom": [[3.03, 5.22, 10.042], [8.64, 5.703, 7.553], [2.065, 9.757, 9.21], [5.654, 4.928, 6.743], [6.681, 10.021, 8.853], [5.994, 0.959, 9.133], [2.32, 3.802, 13.108], [2.823, 6.164, 11.338], [1.656, 4.837, 9.235], [6.353, 4.644, 8.19], [8.553, 8.902, 7.435], [9.739, 2.522, 11.132], [1.719, 0.686, 8.534], [7.285, 1.048, 16.258], [9.48, 4.909, 12.38], [9.186, 10.241, 11.46], [4.758, 0.477, 10.09], [0.188, 0.28, 11.784], [2.967, 1.622, 5.965], [2.766, 3.223, 5.654], [8.082, 9.222, 8.932], [2.188, 3.916, 8.023], [7.764, 7.839, 9.734], [0.678, 1.754, 11.259], [8.873, 7.211, 5.406], [7.969, 4.474, 8.4], [9.904, 9.843, 5.394], [2.728, 4.519, 6.608], [9.665, 2.287, 15.156], [0.227, 0.651, 5.935], [0.451, 7.987, 6.775], [4.494, 1.259, 5.472], [5.642, 1.61, 12.525], [9.103, 10.125, 9.814], [8.47, 4.535, 9.914], [2.758, 8.32, 9.393], [1.396, 1.642, 9.8], [6.196, 8.966, 11.532], [8.563, 2.838, 6.012], [3.928, 1.402, 14.458], [8.208, 5.837, 5.982], [6.821, 1.972, 10.091], [2.876, 1.287, 7.559], [3.939, 3.614, 13.048], [8.455, 3.114, 7.626], [5.592, 3.574, 5.878], [2.029, 5.291, 12.457], [9.53, 8.482, 6.221], [0.432, 0.506, 7.55], [6.58, 5.996, 5.935], [1.726, 0.815, 5.273], [2.089, 7.498, 10.679], [4.114, 5.325, 6.869], [0.811, 6.047, 8.562], [7.326, 1.817, 5.597], [7.493, 7.979, 11.332], [2.87, 8.006, 17.043], [4.865, 2.43, 13.71], [4.83, 9.546, 10.862], [1.43, 6.865, 7.31], [7.007, 1.929, 11.718], [1.761, 5.754, 6.158], [9.637, 4.125, 10.958], [0.6, 4.351, 10.312], [8.563, 4.352, 5.326], [4.117, 6.777, 12.131], [5.712, 1.647, 7.71], [4.315, 8.461, 9.781], [5.797, 2.002, 6.139], [11.188, 6.714, 15.578], [2.737, 7.598, 7.94], [9.898, 2.016, 5.631], [9.375, 3.139, 22.756], [10.848, 10.138, 24.14], [10.633, 6.58, 18.739], [10.85, 3.138, 24.14], [3.011, 8.388, 23.037], [8.118, 8.428, 20.791], [1.644, 4.886, 24.508], [4.124, 6.638, 22.753], [10.256, 10.482, 19.654], [6.845, 6.64, 22.559], [9.703, 1.39, 24.569], [4.452, 4.888, 24.567], [9.373, 6.642, 22.756], [3.319, 3.308, 19.068], [3.87, 8.414, 18.994], [6.706, 6.425, 20.356], [1.644, 8.389, 24.511], [2.794, 6.691, 19.016], [6.844, 10.139, 22.559], [6.683, 10.012, 20.436], [5.406, 8.494, 15.06], [1.484, 6.578, 20.498], [1.598, 3.138, 22.552], [6.892, 1.388, 24.516], [4.126, 3.139, 22.752], [9.704, 8.391, 24.569], [5.598, 3.137, 24.143], [7.812, 8.923, 16.329], [8.262, 1.39, 23.044], [4.451, 1.389, 24.566], [10.094, 1.232, 17.357], [8.106, 6.604, 18.831], [8.263, 4.89, 23.042], [2.665, 10.07, 18.83], [9.383, 4.83, 19.216], [1.521, 10.072, 20.476], [1.595, 10.137, 22.553], [10.256, 8.899, 17.424], [1.596, 6.639, 22.554], [9.705, 4.891, 24.568], [6.983, 3.183, 16.455], [8.26, 8.39, 23.046], [3.013, 4.887, 23.037], [3.703, 5.267, 17.063], [0.892, 2.805, 16.096], [3.807, 1.436, 18.444], [10.418, 2.769, 19.697], [5.595, 10.138, 24.143], [6.102, 4.938, 17.042], [8.181, 4.998, 20.817], [2.785, 4.981, 21.016], [5.149, 6.473, 16.172], [3.012, 1.389, 23.036], [10.849, 6.639, 24.14], [2.839, 8.446, 20.879], [6.893, 4.888, 24.513], [2.509, 1.395, 20.789], [5.596, 6.637, 24.143], [6.848, 3.138, 22.558], [8.999, 1.545, 19.15], [7.268, 6.559, 12.051], [7.895, 1.188, 20.804], [4.451, 8.388, 24.565], [7.821, 10.077, 18.702], [1.644, 1.39, 24.508], [5.568, 8.189, 20.266], [10.855, 4.929, 20.585], [8.306, 3.29, 18.167], [1.773, 3.347, 20.459], [4.123, 10.139, 22.753], [9.372, 10.14, 22.756], [6.892, 8.388, 24.518], [9.271, 9.9, 14.202], [2.863, 9.414, 14.736], [7.375, 3.421, 12.238], [3.53, 6.641, 14.836], [2.905, 0.567, 15.556], [9.364, 8.426, 19.006], [2.54, 1.787, 16.915], [8.039, 0.73, 12.042], [5.358, 2.629, 17.742], [6.272, 6.03, 14.498], [8.795, 8.732, 11.954], [10.816, 8.298, 20.577], [3.83, 9.619, 12.165], [6.217, 9.768, 16.677], [3.795, 8.185, 13.631], [5.974, 3.135, 14.692], [1.772, 3.769, 14.63], [8.233, 4.463, 15.236], [7.667, 5.093, 13.484], [1.768, 6.356, 16.993], [1.136, 0.723, 15.253], [4.752, 4.306, 18.258], [5.423, 5.268, 19.585], [5.472, 7.925, 17.627], [1.632, 2.573, 12.272], [5.206, 0.065, 19.215], [0.726, 4.412, 17.342], [4.41, 0.078, 16.728], [9.615, 0.281, 15.707]]}, "run_times": ["melt and quench of 2 cells with the learned potential PET-MAD, 64 runs (173 atoms): 2,999 to 6,741 s each on 4 vCPUs (AMD EPYC, Intel Xeon).", "r²SCAN relaxation, 126 runs (173 atoms): 633 to 6,068 s each on 16 vCPUs (AMD EPYC, Intel Xeon).", "HSE06 single point, 4 runs (173 atoms): 687 to 966 s each on 16 vCPUs (AMD EPYC, Intel Xeon)."]}